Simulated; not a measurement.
{"formula": "Ta2NbMoB4", "space_group": "Amm2", "property": "plasma frequency and Fermi velocity", "method": {"name": "r²SCAN", "program": "The DFT code and BoltzTraP2 26.3.1", "known_error": "In our tests on 28 metals, its plasma frequencies missed the measured ones by 13% in the median and were mostly too high, most of all in the magnets Fe and FeSn, at 1.7 and 2.6 times the measured."}, "notes": ["BoltzTraP2 interpolated the bands from 380 irreducible k-points. The sums over the Fermi surface are at 300 K, without spin–orbit coupling. The plasma frequency is Drude's, unscreened. All electrons are taken to have one mean free path λ, which isn't calculated. Correlations that make electrons heavier are left out."], "structure": {"cell": {"a": 6.283, "b": 3.256, "c": 8.627}, "sites": [["Ta", "4c", 0.2527, 0, 0], ["Nb", "2a", 0, 0, 0.2914], ["Mo", "2b", 0.5, 0, 0.2908], ["B", "2a", 0, 0, 0.5858], ["B", "2b", 0.5, 0, 0.5875], ["B", "4c", 0.2518, 0, 0.7061]], "relaxed_in": "r²SCAN", "starting_structure": "a calculated one, made by putting other elements into a structure from the Materials Project or the Crystallography Open Database and relaxing it with the learned potential PET-OMat"}, "values": {"plasma_frequency_eV": 4.94, "rms_fermi_velocity_1e5_m_per_s": 6.02, "resistivity_times_mean_free_path_1e-16_ohm_m2": 12.5, "lowest_plasma_frequency_eV": 4.38, "highest_plasma_frequency_eV": 5.4, "resistivity_times_mean_free_path_along_best_axis_1e-16_ohm_m2": 10.5, "resistivity_times_mean_free_path_along_worst_axis_1e-16_ohm_m2": 15.5}, "ground_state": {"method": "r²SCAN", "program": "dft", "energy_above_hull_meV_per_atom": 2, "magnetic_order": "none"}, "notes_on_the_results": {"notes": ["The plasma frequency is 5.40 eV along c, 4.98 along a and 4.38 along b, with a root mean square of 4.94. On their own k-mesh, these sums have 0.28 states per eV and atom at the Fermi level.", "The resistivity times λ is 10.5 × 10⁻¹⁶ Ω m² along c, 12.5 along a and 15.5 along b, with a harmonic mean of 12.5."]}, "run_times": {"this_property": ["r²SCAN single point with band energies (8 atoms, 540 k-points, bands at 144 k-points): 22 s on 4 vCPUs (AMD EPYC).", "r²SCAN single point with band energies, 2 runs (8 atoms, 540 k-points): 12 s (bands at 380 k-points) and 12 s (bands at 320 k-points) on 16 vCPUs (AMD EPYC).", "BoltzTraP2, band interpolation and Boltzmann transport, 2 runs (8 atoms, 4 bands): 5 s (144 irreducible k-points) and 6 s (380 irreducible k-points) on 4 vCPUs (AMD EPYC).", "Together these used 8.6 vCPU-minutes."]}}